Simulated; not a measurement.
{"formula": "Sr2LaBiO6", "space_group": "C2/m", "property": "spin–orbit splittings at the band edges", "method": {"name": "r²SCAN with spin–orbit coupling", "program": "dft", "known_error": "In our tests on 11 semiconductors with no atom heavier than tellurium, r²SCAN's split-off energies were typically 5% under the measured ones (in Carrier and Wei, arXiv:cond-mat/0403409), while its gaps are usually too narrow, and its spin splittings have had only one test against measurement (Sakano et al., arXiv:1205.3005)."}, "notes": ["The bands, and so the gap, were made self-consistent with spin–orbit coupling, with no atom moved.", "The crystal has an inversion, which with time reversal keeps every level twofold, so no band's spins are split.", "Coordinates of k are in the reciprocal axes of the conventional cell.", "The remaining notes are on the crystal's structure and ground state.", "The gap in r²SCAN is typically 20 to 30% too narrow, by our tests."], "caution": "The crystal's structure or ground state is in some doubt; see the notes after the results.", "structure": {"cell": {"a": 10.412, "b": 6.103, "c": 6.107, "beta": 124.15}, "sites": [["Sr", "4i", 0.246, 0, 0.7223], ["La", "2a", 0, 0, 0], ["Bi", "2d", 0, 0.5, 0.5], ["O", "4i", 0.2699, 0, 0.1567], ["O", "8j", 0.0656, 0.2598, 0.3337]], "relaxed_in": "r²SCAN", "starting_structure": "a guess, made by putting other elements into a known structure and scaling its cell"}, "values": {"r²SCAN_gap_without_the_coupling_eV": 2.43, "r²SCAN_gap_with_the_coupling_eV": 2.45, "valence_top_at": "zone-boundary point k = (0, 0, 0.5)", "conduction_bottom_at": "zone-boundary point k = (1, 0, 0)", "valence_spin_splitting_meV": 0, "valence_spin_splitting_coefficient_α_eV_Å": 0, "conduction_spin_splitting_meV": 0, "conduction_spin_splitting_coefficient_α_eV_Å": 0}, "ground_state": {"method": "r²SCAN", "program": "dft", "energy_above_hull_meV_per_atom": 21, "magnetic_order": "none"}, "notes_on_the_results": {"notes": ["Without the coupling, neither edge is a threefold level that lies clear of the other bands, so no split-off energy is given.", "The remaining notes are on the crystal's structure and ground state.", "The crystal lies 21 meV per atom above another structure of this formula, one from the Materials Project in space group P2_1/c."]}, "run_times": {"this_property": ["r²SCAN+SOC single point with band energies (10 atoms, 60 k-points, with a search for the band edges over many further k-points): 12 s on 16 vCPUs (Intel Xeon)."]}}